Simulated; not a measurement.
{"formula": "TlGdAgTe3", "space_group": "Cmcm", "property": "Mössbauer parameters", "of": {"nucleus": "155Gd"}, "method": {"name": "r²SCAN+rVV10", "program": "dft", "known_error": "In our tests its isomer shifts missed 17 measured ones by 0.02 mm/s on average, of a range of 0.7."}, "notes": ["The parameters are for atoms at rest. Velocities are for the γ ray of 86.5 keV. The coupling is eQVzz, for the ground level's tabulated quadrupole moment Q of +1270 mb (Stone, IAEA, INDC(NDS)-0833, 2021).", "The isomer shift is against a source in SmPd₃, from the density at the nucleus by a straight line that is fitted to the measured shifts of 17 sites. Thirteen of those sites are in closely related silicides, and none is in an oxide. In our tests on three metals, Vzz was 0.4 to 1.6 times the measured one.", "Spin–orbit coupling is left out, which can move the gradients at and beside Tl, Gd and Te. In our tests it moved some heavy elements' by next to nothing, and Bi's in Bi₂Se₃ by over half.", "The gradients are those of the magnetic state, whose order, uneven filling of the orbitals or slight distortion can give a site a gradient or an asymmetry that the structure's symmetry forbids."], "caution": "The crystal's structure or ground state is in some doubt; see the notes after the results.", "structure": {"cell": {"a": 4.261, "b": 15.079, "c": 11.495}, "sites": [["Tl", "4c", 0, 0.2408, 0.25], ["Ag", "4c", 0, 0.5374, 0.25], ["Gd", "4a", 0, 0, 0], ["Te", "4c", 0, 0.9188, 0.25], ["Te", "8f", 0, 0.3573, 0.5522]], "relaxed_in": "r²SCAN+rVV10", "starting_structure": "a calculated one from the Open Quantum Materials Database"}, "values": {"sites": {"Gd": {"isomer_shift_mm_per_s": 0.53, "quadrupole_coupling_mm_per_s": 2.46, "Vzz_1e21_V_per_m2": 5.59, "asymmetry": 0.58, "Vzz_axis": "along c"}}}, "ground_state": {"method": "r²SCAN+rVV10", "program": "dft", "energy_above_hull_meV_per_atom": 62, "magnetic_order": "antiferromagnetic", "kind_of_order_is_decided_in_this_method": false}, "notes_on_the_results": {"notes": ["No hyperfine field is given, since in our tests at Eu and Gd its contact part was 3 to 8 times the whole measured field.", "The remaining notes are on the crystal's structure and ground state.", "The magnetic order is undecided, since the lowest states are too close to rank with confidence.", "r²SCAN+rVV10 can choose the wrong magnetic order in a metal."]}, "run_times": {"this_property": ["r²SCAN+rVV10 single point with electric field gradients, 2 runs (24 atoms, spin-polarised): 7.5 min (240 k-points) and 8.4 min (144 k-points) on 16 vCPUs (Intel Xeon)."]}}